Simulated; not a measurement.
{"formula": "C2H7NO2S", "space_group": "P2_1/c", "property": "effective masses", "method": {"name": "r²SCAN+rVV10 without spin–orbit coupling or phonons, as the bare bands' conductivity masses, averaged over each edge's carriers at 300 K", "program": "The DFT code and BoltzTraP2 26.3.1"}, "notes": ["A carrier's mass is the harmonic mean over directions.", "The distance to the next band is the least at one k-point, among the states within 0.1 eV of the edge.", "Coordinates of k are in the reciprocal axes of the conventional cell.", "The remaining notes are on the crystal's structure and ground state.", "In a crystal of molecules, the gap in r²SCAN+rVV10 was typically 35 to 45% narrower than by G₀W₀ in our tests."], "caution": "Some of these results are doubtful; see the notes after them.", "values": {"electron_mass_mₑ": 0.9, "electron_masses_by_direction_mₑ": {"along c": 0.68, "normal to the bc plane": 1.0, "along b": 1.1}, "electron_density_of_states_mass_mₑ": 0.9, "effective_density_of_conduction_states_at_300_K_per_cm3": 2.1e+19, "conduction_bottom_at": "Γ", "distance_to_the_next_conduction_band_eV": 0.77, "hole_mass_mₑ": 4.3, "hole_masses_by_direction_mₑ": {"along b": 1.8, "at 12° from a": 7.9, "at 12° from the normal to the ab plane": 32}, "hole_density_of_states_mass_mₑ": 6.4, "effective_density_of_valence_states_at_300_K_per_cm3": 4.1e+20, "valence_top_at": "zone-boundary point k = (0.5, 0, 0)", "distance_to_the_next_valence_band_eV": 0.0}, "structure": {"cell": {"a": 6.721, "b": 8.489, "c": 8.452, "beta": 105.37}, "sites": [["C", "4e", 0.1377, 0.1461, 0.3244], ["C", "4e", 0.344, 0.5237, 0.237], ["H", "4e", 0.0809, 0.686, 0.6458], ["H", "4e", 0.1089, 0.0433, 0.3931], ["H", "4e", 0.1906, 0.1053, 0.2203], ["H", "4e", 0.2256, 0.066, 0.6965], ["H", "4e", 0.2582, 0.217, 0.4044], ["H", "4e", 0.3817, 0.5808, 0.1331], ["H", "4e", 0.4818, 0.0285, 0.818], ["O", "4e", 0.1925, 0.584, 0.4818], ["O", "4e", 0.4043, 0.7097, 0.895], ["N", "4e", 0.0449, 0.7463, 0.2346], ["S", "4e", 0.2527, 0.6664, 0.3515]], "relaxed_in": "r²SCAN+rVV10", "starting_structure": "a measured one from the Crystallography Open Database"}, "ground_state": {"method": "r²SCAN+rVV10", "program": "dft", "energy_above_hull_meV_per_atom": 190, "magnetic_order": "none"}, "notes_on_the_results": {"notes": ["The remaining notes are on the crystal's structure and ground state.", "Its volume ends 6% smaller than in the measured structure from which it began. The calculation leaves out thermal and zero-point expansion.", "Another structure of this formula, one from the Materials Project in space group P-1, made of separate C₂H₆O₄NS₂ and C₂H₈N groups, lies 13 meV per atom below the crystal."], "on_the_method": {"known_error": "We have no test on crystals of molecules or on bands as narrow as its holes', whose masses depend strongly on the functional, and whose real carriers often hop as small polarons."}}, "run_times": {"this_property": ["r²SCAN+rVV10 single point with band energies, 6 runs (52 atoms, 24 k-points): from 7 s (bands at 1 k-point) to 33 s (bands at 320 k-points) on 16 vCPUs (AMD EPYC), summing to 2.4 min.", "BoltzTraP2, band interpolation and Boltzmann transport (52 atoms, 6 bands, 532 irreducible k-points): 5 s on 4 vCPUs (AMD EPYC).", "Together these used 38 vCPU-minutes."]}}